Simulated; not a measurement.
{"formula": "Sr2Zn4In3Sn", "space_group": "P-4m2", "property": "optical response and colour of a metal", "method": {"name": "r²SCAN", "program": "dft", "known_error": "In our tests on 21 metals, its reflectance near 633 nm missed the measured one by 4 percentage points in the median, but by 19 to 28 in copper, TiN and AuAl₂, and in an earlier test by 38 in VN."}, "notes": ["The spectrum is that of independent particles, without local fields or spin–orbit coupling. The free electrons' damping isn't calculated, but taken as 0.1 eV. The transitions between bands are smeared by 0.1 eV, and their lifetimes, which would smooth peaks and dips, are left out.", "A reflectance is a flat surface's at normal incidence, and the colour is that of its mirror reflection in daylight. They and ε are means over polarisations. The film is free-standing and has that mean ε, and the sunlight is AM1.5G. The sphere is far smaller than the wavelength, and a value for a range is a mean over photon energy. The dip is the lowest clear local minimum from 390 to 750 nm, and its place is only rough.", "The lowest plasmon is taken as the first energy at which ε₁ rises through zero with an ε₂ under 2, or under 5 if that zero is sharp. The strongest peak of energy loss can lie far higher. Over 8 eV ε₁ often grazes zero, so the plasmon can be many eV wide, and another zero could have counted. Its energy hasn't been tested against measurement."], "values": {"unscreened_plasma_energy_of_free_electrons_eV": 5.28, "least_unscreened_plasma_energy_over_polarisations_eV": 4.09, "polarisation_of_plasmon_and_onset": "across c", "lowest_plasmon_eV": 11.33, "interband_onset_eV": null, "reflectance_percent": {"450 nm": 56, "550 nm": 56, "633 nm": 59, "650 nm": 58}, "permittivity_at_633_nm": {"ε1": -4.4, "ε2": 21}, "dip_in_reflectance": {"wavelength_nm": 490, "reflectance_percent": 54}, "interband_ε2": {"0.5 eV": 51, "0.75 eV": 31, "1 eV": 17, "1.25 eV": 14, "1.5 eV": 21, "2 eV": 20, "3 eV": 17, "5 eV": 4.4}, "plasmonic_quality_−ε1/ε2_at_633_nm": 0.21, "colour_CIELAB": {"L*": 80, "a*": 2, "b*": 0, "C*": 2}, "sunlight_absorbed_by_an_opaque_piece_percent": 37, "daylight_through_a_10_nm_film_percent": 24, "width_of_hyperbolic_range_eV": 0.0, "absorption_of_a_small_sphere_in_water_um2_per_um3": {"400 to 700 nm": 14, "700 to 1350 nm": 6.8}, "mean_interband_ε2_from_800_to_2500_nm": 23}, "structure": {"cell": {"a": 4.575, "c": 11.481}, "sites": [["Sr", "2g", 0, 0.5, 0.2449], ["Zn", "1a", 0, 0, 0], ["Zn", "1b", 0.5, 0.5, 0], ["Zn", "2g", 0, 0.5, 0.6409], ["In", "1c", 0.5, 0.5, 0.5], ["In", "2g", 0, 0.5, 0.8706], ["Sn", "1d", 0, 0, 0.5]], "relaxed_in": "r²SCAN", "starting_structure": "a calculated one from the Alexandria database"}, "ground_state": {"method": "r²SCAN", "program": "dft", "energy_above_hull_meV_per_atom": 56, "magnetic_order": "none"}, "notes_on_the_results": {"notes": ["The free electrons' plasma energy is 5.28 eV (5.8 across c and 4.1 along c). The plasmon is given for light polarised across c, where the crystal conducts best. With the transitions between bands, the lowest plasmon lies at 11.33 eV, where that polarisation's ε₁ rises through zero and ε₂, with the free electrons' part, is 0.36.", "Up to 8 eV, the mean ε₂ of the transitions between bands has a local peak of 22 at 1.8 eV. For light polarised across c, the ε₂ of the transitions between bands is already over 1 at 0.3 eV, the lowest energy that is looked at, so no onset is given. A clear window, in which it stays under 1 just above the plasmon, is looked for only where the plasmon lies under 5 eV.", "At 633 nm, by axis, ε is −9.8 + 22i across c and 6.2 + 19i along c. Depending on the polarisation, it reflects 65% across c and 48% along c, a contrast of 17 points.", "Between 0.5 and 5 eV, a small sphere of it in water absorbs with its most prominent peak at 1.40 eV, where its cross-section for each volume is 9.7 μm² per μm³ and ε is −3.7 + 8.7i for the polarisation that absorbs most. By 5 eV that cross-section has risen further, to 115. The sphere's plasmon needs ε₁ near −3.5 and a small ε₂.", "From 1.50 eV to 2.71 eV, ε₁ is negative for one polarisation and positive for another. But to count as hyperbolic it has to be larger in size than ε₂ in both, and no such range is 0.05 eV wide. Within that stretch it comes nearest at 1.92 eV, where ε is −9.2 + 24i across c and 6.9 + 18i along c."]}, "run_times": {"this_property": ["r²SCAN single point with independent-particle optics (10 atoms, 256 k-points, 128-point k-mesh for the optics, 140 bands, k·p interpolation between the k-points): 1.9 min on 4 vCPUs (AMD EPYC)."]}}